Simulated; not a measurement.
{"material": "amorphous Ti₀.₇Ge₀.₃O₂ on InGaP₂", "family": "amorphous insulators on silicon, germanium and other cubic channels", "design": {"channel": "InGaP2", "host": "Ti", "guest": "Ge", "share": 0.3, "nitrogen": 0}, "what": "one periodic stack of amorphous Ti₀.₇Ge₀.₃O₂ and InGaP₂(001), with two interfaces", "formula": "Ga24In24Ti32Ge14O104P40", "method": "A stack is periodic, with two abrupt interfaces on InGaP₂(001), and has no native oxide, interlayer, hydrogen or fixed charge. Both of the channel's faces end in Ga and In. The insulator has just enough extra anions to take the electrons of the faces' cut bonds. The channel is an unstrained, ordered cell of eight atoms, and not a random alloy. The insulator was melted and quenched between the faces by the learned potential PET-MAD, with every mass set to 25 u, under restraints that keep the channel whole, its back bonds free of anions, the anions apart and the film unpolarised. Then r²SCAN relaxed it for up to about eight steps at one k-point, with the channel's inner planes held, and lined up the two sides by the potentials at their atoms. The insulator's edges are medians over 6 cells of the glass alone, which PET-MAD quenched and r²SCAN relaxed. They are from PBE0 with 1/ε∞ of exact exchange, in one snapshot of PET-MAD's zero-point and 300 K vibrations. The channel's edges are HSE06's at r²SCAN's lattice, with the valence edge raised as spin–orbit coupling raises r²SCAN's. The code is our DFT code, but for the channel's lattice and spin–orbit shift and the glass's ε∞, which are VASP's.", "check_against_measurements": {"summary": "This method failed its check, against internal photoemission from one group on 12 channels and photoemission from seven groups on silicon. Between channels, a change in the insulator's conduction edge over the channel's valence edge was 0.68 eV off (root mean square), where 0.5 was allowed and predicting no change gives 0.70. A change of insulator was 0.69 eV off for electrons, against 0.64, and 0.87 for holes, against 0.92. Without silica, both were about twice as far off as predicting no change. Against internal photoemission, the conduction edges of insulators other than silica lay 0.5 eV too low on silicon, on average, and 0.5 eV too high on germanium. Barriers for holes were 0.7 eV too high on average, and Al₂O₃'s and HfO₂'s on silicon 0.9 to 2.3 eV too high. Nine of the alloy channels weren't compared, SiGe among them. The channel's gap, which the barrier for electrons subtracts, is unchecked, as are the density, the permittivity and the bonds.", "properties": {}}, "caveats": ["The potential feels no long-range field, and it sets where the ions near the interface end up, and so the interface's dipole. Melting eight pairs again in r²SCAN moved their mean barriers by up to 0.7 eV, and the standard errors leave that out.", "A stack has a gap if r²SCAN gives it over 0.3 eV at its one k-point. The others are averaged in, and the mean is unsound if they are the majority.", "By our own rule, a cell is partly crystallised if its cations' strongest Bragg peak is over half a perfect crystal's. Glassy ones have 0.15 to 0.4 of it, and some lie between.", "The hybrid's gaps of these glasses can miss those of real films by about 2 eV either way. Silica's is 9.9 eV against a measured 8.9 (Afanas'ev and Stesmans, 2000)."], "this_stack": {"electron_barrier_ev": 1.004, "hole_barrier_ev": 2.807, "r2scan_gap_at_one_k_point_ev": 1.452}, "mean_of_all_stacks": {"electron_barrier_ev": 1.131, "hole_barrier_ev": 2.682, "percent_with_a_gap": 70.0}, "partly_crystallised": false, "strongest_bragg_peak_of_the_cations": 0.263, "mean_atom_of_the_channel_faces": {"bonds_to_insulator_anions": 2.188, "bonds_to_insulator_cations": 0.25, "bonds_along_the_face": 0.0, "share_with_under_four_bonds": 0.0}, "largest_force_left_ev_angstrom": 0.078, "quench_ps": 14.1, "structure_from_learned_potential": {"lattice_angstrom": [[11.355, 0.0, 0.0], [0.0, 11.355, 0.0], [0.0, 0.0, 33.081]], "sites_fractional": [["Ga", 0.0158, 0.9918, 0.4214], ["In", 0.2761, 0.2771, 0.4392], ["Ga", 0.9996, 0.4945, 0.4227], ["In", 0.2293, 0.7337, 0.4333], ["Ga", 0.4692, 0.9817, 0.4328], ["In", 0.7926, 0.2878, 0.432], ["Ga", 0.4981, 0.49, 0.4318], ["In", 0.7773, 0.7717, 0.4219], ["P", 0.1243, 0.3659, 0.3876], ["P", 0.3826, 0.1302, 0.3911], ["P", 0.1233, 0.8625, 0.381], ["P", 0.3862, 0.6271, 0.3905], ["P", 0.6206, 0.3695, 0.3892], ["P", 0.8937, 0.1301, 0.3879], ["P", 0.6063, 0.8737, 0.389], ["P", 0.8919, 0.6279, 0.3812], ["Ga", 0.005, 0.2501, 0.3434], ["In", 0.2555, 0.0052, 0.3442], ["Ga", 0.002, 0.751, 0.3396], ["In", 0.2525, 0.5013, 0.3452], ["Ga", 0.5027, 0.2484, 0.346], ["In", 0.7494, 0.005, 0.3457], ["Ga", 0.4973, 0.7483, 0.3444], ["In", 0.7464, 0.4977, 0.3439], ["P", 0.1144, 0.125, 0.3003], ["P", 0.3856, 0.375, 0.3003], ["P", 0.1144, 0.625, 0.3003], ["P", 0.3856, 0.875, 0.3003], ["P", 0.6144, 0.125, 0.3003], ["P", 0.8856, 0.375, 0.3003], ["P", 0.6144, 0.625, 0.3003], ["P", 0.8856, 0.875, 0.3003], ["Ga", 0.0, 0.0, 0.2574], ["In", 0.25, 0.25, 0.2574], ["Ga", 0.0, 0.5, 0.2574], ["In", 0.25, 0.75, 0.2574], ["Ga", 0.5, 0.0, 0.2574], ["In", 0.75, 0.25, 0.2574], ["Ga", 0.5, 0.5, 0.2574], ["In", 0.75, 0.75, 0.2574], ["P", 0.1144, 0.375, 0.2145], ["P", 0.3856, 0.125, 0.2145], ["P", 0.1144, 0.875, 0.2145], ["P", 0.3856, 0.625, 0.2145], ["P", 0.6144, 0.375, 0.2145], ["P", 0.8856, 0.125, 0.2145], ["P", 0.6144, 0.875, 0.2145], ["P", 0.8856, 0.625, 0.2145], ["Ga", 0.0, 0.25, 0.1716], ["In", 0.25, 0.0, 0.1716], ["Ga", 0.0, 0.75, 0.1716], ["In", 0.25, 0.5, 0.1716], ["Ga", 0.5, 0.25, 0.1716], ["In", 0.75, 0.0, 0.1716], ["Ga", 0.5, 0.75, 0.1716], ["In", 0.75, 0.5, 0.1716], ["P", 0.1144, 0.125, 0.1287], ["P", 0.3856, 0.375, 0.1287], ["P", 0.1144, 0.625, 0.1287], ["P", 0.3856, 0.875, 0.1287], ["P", 0.6144, 0.125, 0.1287], ["P", 0.8856, 0.375, 0.1287], ["P", 0.6144, 0.625, 0.1287], ["P", 0.8856, 0.875, 0.1287], ["Ga", 0.9965, 0.0005, 0.0891], ["In", 0.2531, 0.2457, 0.0832], ["Ga", 0.9998, 0.5004, 0.0828], ["In", 0.2531, 0.747, 0.0887], ["Ga", 0.4961, 0.0026, 0.0834], ["In", 0.7573, 0.2455, 0.0857], ["Ga", 0.4999, 0.5009, 0.0899], ["In", 0.7489, 0.757, 0.0827], ["P", 0.1168, 0.371, 0.0389], ["P", 0.3841, 0.123, 0.0351], ["P", 0.1242, 0.8867, 0.051], ["P", 0.3837, 0.6178, 0.0485], ["P", 0.6195, 0.3846, 0.0504], ["P", 0.8851, 0.1087, 0.0436], ["P", 0.6091, 0.8834, 0.0377], ["P", 0.8918, 0.6375, 0.036], ["Ga", 0.009, 0.225, 0.0025], ["In", 0.2352, 0.9843, 0.9933], ["Ga", 0.0528, 0.7539, 0.0036], ["In", 0.2699, 0.4878, 0.9997], ["Ga", 0.5135, 0.2682, 0.0033], ["In", 0.7217, 0.0352, 0.9944], ["Ga", 0.4794, 0.7499, 0.004], ["In", 0.718, 0.5335, 0.0042], ["O", 0.8579, 0.1879, 0.5971], ["O", 0.6392, 0.1942, 0.9781], ["O", 0.9372, 0.4341, 0.8318], ["Ge", 0.5523, 0.4027, 0.6293], ["Ti", 0.0347, 0.8041, 0.6202], ["O", 0.6536, 0.4295, 0.9563], ["Ti", 0.1308, 0.2805, 0.6917], ["O", 0.8792, 0.2855, 0.9763], ["O", 0.8842, 0.429, 0.4514], ["O", 0.8828, 0.7094, 0.6006], ["Ti", 0.4423, 0.8041, 0.8264], ["Ti", 0.5827, 0.1482, 0.6889], ["Ti", 0.0813, 0.0476, 0.653], ["O", 0.9803, 0.962, 0.6036], ["O", 0.3831, 0.4104, 0.4558], ["O", 0.0706, 0.3948, 0.5153], ["Ti", 0.2424, 0.7257, 0.9466], ["O", 0.4216, 0.1618, 0.7128], ["O", 0.5489, 0.6081, 0.727], ["O", 0.1304, 0.8488, 0.9624], ["Ti", 0.5829, 0.8626, 0.7344], ["O", 0.1647, 0.098, 0.6969], ["O", 0.9138, 0.0292, 0.675], ["O", 0.6085, 0.7617, 0.5295], ["O", 0.6564, 0.121, 0.7969], ["O", 0.9759, 0.8382, 0.7387], ["O", 0.5433, 0.5518, 0.6418], ["O", 0.6951, 0.3337, 0.841], ["O", 0.569, 0.1829, 0.5429], ["O", 0.5234, 0.3136, 0.6719], ["O", 0.2241, 0.519, 0.6112], ["O", 0.7386, 0.1869, 0.9039], ["O", 0.183, 0.0701, 0.6111], ["O", 0.5485, 0.5343, 0.8077], ["O", 0.0905, 0.3246, 0.897], ["O", 0.3027, 0.9386, 0.7241], ["Ti", 0.3049, 0.8342, 0.6812], ["O", 0.2772, 0.2878, 0.6573], ["Ge", 0.2153, 0.951, 0.4873], ["O", 0.8563, 0.3581, 0.6759], ["O", 0.6923, 0.3682, 0.6114], ["O", 0.3405, 0.9136, 0.6353], ["O", 0.3502, 0.4959, 0.6931], ["O", 0.7316, 0.4639, 0.7477], ["O", 0.3357, 0.9, 0.4559], ["O", 0.3857, 0.9339, 0.8523], ["O", 0.8414, 0.399, 0.908], ["Ti", 0.6836, 0.6409, 0.5051], ["O", 0.3508, 0.5893, 0.9508], ["Ti", 0.6629, 0.1048, 0.5066], ["O", 0.9084, 0.9126, 0.8172], ["O", 0.2014, 0.7139, 0.8949], ["O", 0.7488, 0.5734, 0.8582], ["Ti", 0.3113, 0.9998, 0.59], ["Ge", 0.5436, 0.7947, 0.5756], ["O", 0.5978, 0.5712, 0.4669], ["Ge", 0.823, 0.0526, 0.9001], ["O", 0.7278, 0.8359, 0.6956], ["O", 0.1181, 0.2781, 0.8163], ["O", 0.9897, 0.6317, 0.5304], ["Ti", 0.584, 0.0818, 0.5844], ["Ti", 0.3841, 0.3314, 0.7104], ["O", 0.704, 0.8846, 0.7726], ["Ge", 0.8872, 0.5835, 0.5689], ["O", 0.9302, 0.9141, 0.5285], ["Ti", 0.4995, 0.5133, 0.9454], ["Ti", 0.0395, 0.7117, 0.7039], ["O", 0.2011, 0.2948, 0.5768], ["O", 0.1041, 0.5845, 0.4577], ["O", 0.1926, 0.7008, 0.7132], ["Ti", 0.7774, 0.0091, 0.7962], ["O", 0.0129, 0.2108, 0.6571], ["Ge", 0.8045, 0.4293, 0.8581], ["Ti", 0.7678, 0.7374, 0.6479], ["O", 0.9961, 0.2436, 0.7346], ["O", 0.8519, 0.0395, 0.743], ["O", 0.9171, 0.8809, 0.4467], ["O", 0.1137, 0.4357, 0.6867], ["O", 0.2348, 0.117, 0.8843], ["Ge", 0.598, 0.5934, 0.8527], ["O", 0.1321, 0.8131, 0.4853], ["O", 0.8923, 0.1535, 0.8107], ["Ti", 0.6495, 0.1774, 0.847], ["Ge", 0.582, 0.4911, 0.7591], ["O", 0.5662, 0.7424, 0.8547], ["O", 0.6441, 0.7771, 0.6154], ["O", 0.5738, 0.6352, 0.9773], ["Ti", 0.3571, 0.0886, 0.8461], ["O", 0.1484, 0.6341, 0.9827], ["O", 0.1222, 0.0435, 0.4598], ["O", 0.7247, 0.1973, 0.7056], ["Ti", 0.2709, 0.6512, 0.5831], ["O", 0.1166, 0.1456, 0.9672], ["O", 0.1557, 0.7668, 0.5872], ["Ti", 0.1052, 0.1684, 0.9096], ["O", 0.4632, 0.7866, 0.6939], ["Ti", 0.0352, 0.8835, 0.7914], ["O", 0.8108, 0.7171, 0.4826], ["Ge", 0.0772, 0.3917, 0.8486], ["Ti", 0.9595, 0.8047, 0.4953], ["Ti", 0.4558, 0.6206, 0.6811], ["O", 0.5747, 0.0057, 0.7151], ["O", 0.4372, 0.3756, 0.5956], ["O", 0.4934, 0.1638, 0.8599], ["O", 0.7659, 0.1964, 0.4841], ["O", 0.7998, 0.9707, 0.9434], ["Ti", 0.2033, 0.5555, 0.6635], ["O", 0.0671, 0.6527, 0.6512], ["O", 0.9527, 0.5878, 0.7246], ["Ge", 0.1349, 0.2584, 0.5306], ["O", 0.6148, 0.1068, 0.637], ["Ge", 0.1088, 0.5418, 0.5096], ["O", 0.1216, 0.8797, 0.6623], ["O", 0.521, 0.522, 0.8923], ["O", 0.168, 0.5143, 0.8446], ["O", 0.9731, 0.0882, 0.8952], ["Ge", 0.8631, 0.9139, 0.7087], ["O", 0.3595, 0.8242, 0.9741], ["O", 0.7514, 0.5577, 0.5461], ["O", 0.4183, 0.7085, 0.5763], ["O", 0.4782, 0.84, 0.7757], ["O", 0.1066, 0.7581, 0.8161], ["O", 0.3178, 0.6819, 0.6499], ["O", 0.3296, 0.1053, 0.7927], ["O", 0.236, 0.5939, 0.5319], ["O", 0.9147, 0.8024, 0.6674], ["Ti", 0.2933, 0.0915, 0.7384], ["O", 0.262, 0.9738, 0.5364], ["O", 0.4973, 0.9436, 0.5747], ["O", 0.4244, 0.383, 0.975], ["O", 0.4, 0.1383, 0.5969], ["Ge", 0.1961, 0.6651, 0.8443], ["O", 0.0227, 0.1518, 0.5404], ["O", 0.2386, 0.2158, 0.496], ["Ti", 0.759, 0.3058, 0.9429], ["Ti", 0.8337, 0.4962, 0.707], ["O", 0.2453, 0.2765, 0.7348], ["O", 0.7666, 0.5939, 0.6695], ["Ti", 0.9121, 0.0616, 0.5657], ["O", 0.9256, 0.4532, 0.5932], ["O", 0.3373, 0.6848, 0.8259], ["Ti", 0.0245, 0.176, 0.7876], ["O", 0.1021, 0.0309, 0.7833], ["O", 0.4847, 0.3749, 0.7502], ["O", 0.7383, 0.0212, 0.8568], ["Ti", 0.8832, 0.1792, 0.7003], ["Ge", 0.324, 0.2746, 0.6066], ["O", 0.5704, 0.0262, 0.4721], ["Ti", 0.8461, 0.3335, 0.6189], ["O", 0.7303, 0.0334, 0.555]]}, "structure_after_r2scan": {"lattice_angstrom": [[11.355, 0.0, 0.0], [0.0, 11.355, 0.0], [0.0, 0.0, 33.081]], "sites_fractional": [["Ga", 0.0138, 0.991, 0.4205], ["In", 0.2745, 0.2762, 0.4388], ["Ga", 0.9966, 0.4946, 0.4218], ["In", 0.2268, 0.7318, 0.4329], ["Ga", 0.4669, 0.9803, 0.4319], ["In", 0.7917, 0.2874, 0.4316], ["Ga", 0.4951, 0.4895, 0.4305], ["In", 0.7736, 0.77, 0.4215], ["P", 0.1221, 0.3643, 0.3876], ["P", 0.3821, 0.1307, 0.3908], ["P", 0.1223, 0.8608, 0.3807], ["P", 0.385, 0.6285, 0.3901], ["P", 0.6189, 0.3673, 0.3891], ["P", 0.8923, 0.1302, 0.3876], ["P", 0.6038, 0.872, 0.3886], ["P", 0.8903, 0.6289, 0.3807], ["Ga", 0.0038, 0.2498, 0.343], ["In", 0.2549, 0.0047, 0.3443], ["Ga", 0.0012, 0.7504, 0.3392], ["In", 0.2515, 0.5003, 0.3455], ["Ga", 0.5021, 0.2479, 0.3453], ["In", 0.7482, 0.0033, 0.3458], ["Ga", 0.4963, 0.7472, 0.3437], ["In", 0.7451, 0.4962, 0.344], ["P", 0.1144, 0.125, 0.3003], ["P", 0.3856, 0.375, 0.3003], ["P", 0.1144, 0.625, 0.3003], ["P", 0.3856, 0.875, 0.3003], ["P", 0.6144, 0.125, 0.3003], ["P", 0.8856, 0.375, 0.3003], ["P", 0.6144, 0.625, 0.3003], ["P", 0.8856, 0.875, 0.3003], ["Ga", 0.0, 0.0, 0.2574], ["In", 0.25, 0.25, 0.2574], ["Ga", 0.0, 0.5, 0.2574], ["In", 0.25, 0.75, 0.2574], ["Ga", 0.5, 0.0, 0.2574], ["In", 0.75, 0.25, 0.2574], ["Ga", 0.5, 0.5, 0.2574], ["In", 0.75, 0.75, 0.2574], ["P", 0.1144, 0.375, 0.2145], ["P", 0.3856, 0.125, 0.2145], ["P", 0.1144, 0.875, 0.2145], ["P", 0.3856, 0.625, 0.2145], ["P", 0.6144, 0.375, 0.2145], ["P", 0.8856, 0.125, 0.2145], ["P", 0.6144, 0.875, 0.2145], ["P", 0.8856, 0.625, 0.2145], ["Ga", 0.0, 0.25, 0.1716], ["In", 0.25, 0.0, 0.1716], ["Ga", 0.0, 0.75, 0.1716], ["In", 0.25, 0.5, 0.1716], ["Ga", 0.5, 0.25, 0.1716], ["In", 0.75, 0.0, 0.1716], ["Ga", 0.5, 0.75, 0.1716], ["In", 0.75, 0.5, 0.1716], ["P", 0.1144, 0.125, 0.1287], ["P", 0.3856, 0.375, 0.1287], ["P", 0.1144, 0.625, 0.1287], ["P", 0.3856, 0.875, 0.1287], ["P", 0.6144, 0.125, 0.1287], ["P", 0.8856, 0.375, 0.1287], ["P", 0.6144, 0.625, 0.1287], ["P", 0.8856, 0.875, 0.1287], ["Ga", 0.9955, 0.0012, 0.0887], ["In", 0.2514, 0.2467, 0.0827], ["Ga", 0.9996, 0.5, 0.0824], ["In", 0.2521, 0.7481, 0.0886], ["Ga", 0.4948, 0.0035, 0.0832], ["In", 0.7569, 0.2458, 0.0856], ["Ga", 0.4996, 0.5011, 0.0897], ["In", 0.7489, 0.7564, 0.0825], ["P", 0.1139, 0.3702, 0.0376], ["P", 0.3825, 0.1236, 0.0343], ["P", 0.1227, 0.887, 0.0501], ["P", 0.3822, 0.6179, 0.0481], ["P", 0.6189, 0.3848, 0.0497], ["P", 0.8827, 0.1082, 0.0425], ["P", 0.607, 0.8828, 0.0376], ["P", 0.8909, 0.6375, 0.035], ["Ga", 0.0062, 0.2232, 0.0008], ["In", 0.2346, 0.9826, 0.9924], ["Ga", 0.0518, 0.7546, 0.0024], ["In", 0.2682, 0.4894, 0.999], ["Ga", 0.5119, 0.2704, 0.0023], ["In", 0.7175, 0.0357, 0.9939], ["Ga", 0.4769, 0.7498, 0.0032], ["In", 0.7156, 0.5345, 0.0034], ["O", 0.8542, 0.1857, 0.5959], ["O", 0.6354, 0.1944, 0.9762], ["O", 0.931, 0.4272, 0.8303], ["Ge", 0.5453, 0.3989, 0.627], ["Ti", 0.0267, 0.8004, 0.6189], ["O", 0.6494, 0.4289, 0.9559], ["Ti", 0.1242, 0.2752, 0.691], ["O", 0.8773, 0.2818, 0.9731], ["O", 0.8803, 0.4305, 0.4506], ["O", 0.877, 0.7056, 0.5993], ["Ti", 0.4317, 0.7992, 0.8237], ["Ti", 0.5769, 0.1444, 0.6869], ["Ti", 0.0757, 0.0437, 0.6516], ["O", 0.9739, 0.9589, 0.6026], ["O", 0.3796, 0.4114, 0.455], ["O", 0.0663, 0.3905, 0.5131], ["Ti", 0.2408, 0.7263, 0.9457], ["O", 0.4162, 0.1579, 0.7104], ["O", 0.5418, 0.604, 0.7254], ["O", 0.1288, 0.8486, 0.9605], ["Ti", 0.574, 0.8572, 0.7323], ["O", 0.1592, 0.0931, 0.6958], ["O", 0.9087, 0.0227, 0.6741], ["O", 0.6016, 0.7602, 0.5277], ["O", 0.6464, 0.1153, 0.7953], ["O", 0.9666, 0.8308, 0.7376], ["O", 0.5345, 0.5478, 0.6397], ["O", 0.6884, 0.3294, 0.8378], ["O", 0.5635, 0.1806, 0.5421], ["O", 0.5167, 0.3095, 0.6694], ["O", 0.216, 0.513, 0.6101], ["O", 0.7331, 0.1873, 0.9013], ["O", 0.1769, 0.0674, 0.6097], ["O", 0.5355, 0.5277, 0.8061], ["O", 0.0807, 0.3161, 0.8959], ["O", 0.2978, 0.9343, 0.7214], ["Ti", 0.2958, 0.8289, 0.679], ["O", 0.2705, 0.2831, 0.656], ["Ge", 0.2118, 0.9508, 0.4861], ["O", 0.8506, 0.3527, 0.6742], ["O", 0.6855, 0.3659, 0.6091], ["O", 0.3327, 0.9061, 0.6329], ["O", 0.3426, 0.4911, 0.6915], ["O", 0.7227, 0.4579, 0.7457], ["O", 0.3324, 0.8992, 0.455], ["O", 0.3777, 0.9285, 0.8505], ["O", 0.8291, 0.4015, 0.906], ["Ti", 0.6794, 0.6396, 0.5037], ["O", 0.35, 0.5916, 0.9494], ["Ti", 0.6596, 0.1049, 0.5057], ["O", 0.894, 0.9022, 0.816], ["O", 0.1986, 0.7113, 0.8935], ["O", 0.742, 0.5704, 0.8518], ["Ti", 0.3062, 0.9979, 0.5888], ["Ge", 0.537, 0.7912, 0.5739], ["O", 0.598, 0.5727, 0.4642], ["Ge", 0.8143, 0.0511, 0.8987], ["O", 0.7212, 0.8286, 0.694], ["O", 0.109, 0.271, 0.8149], ["O", 0.9847, 0.6268, 0.5293], ["Ti", 0.5808, 0.0777, 0.5827], ["Ti", 0.3776, 0.3272, 0.7083], ["O", 0.6928, 0.8801, 0.7706], ["Ge", 0.8816, 0.5796, 0.5673], ["O", 0.9254, 0.9151, 0.5274], ["Ti", 0.4974, 0.5138, 0.9448], ["Ti", 0.0298, 0.7031, 0.7032], ["O", 0.1933, 0.2911, 0.5761], ["O", 0.1023, 0.5833, 0.4569], ["O", 0.1833, 0.6955, 0.7116], ["Ti", 0.7665, 0.0038, 0.7952], ["O", 0.0072, 0.2047, 0.6565], ["Ge", 0.7966, 0.4261, 0.8556], ["Ti", 0.7608, 0.7308, 0.6463], ["O", 0.9895, 0.2342, 0.7338], ["O", 0.841, 0.0319, 0.7413], ["O", 0.9132, 0.8809, 0.4458], ["O", 0.1052, 0.4301, 0.686], ["O", 0.2275, 0.1108, 0.8819], ["Ge", 0.5902, 0.5892, 0.8503], ["O", 0.1264, 0.8137, 0.4845], ["O", 0.8814, 0.147, 0.8087], ["Ti", 0.6414, 0.1744, 0.8455], ["Ge", 0.574, 0.4868, 0.7578], ["O", 0.5572, 0.7382, 0.8512], ["O", 0.6375, 0.7715, 0.6137], ["O", 0.5718, 0.636, 0.9761], ["Ti", 0.3492, 0.0833, 0.8444], ["O", 0.1479, 0.635, 0.9819], ["O", 0.1199, 0.0443, 0.4586], ["O", 0.7179, 0.1939, 0.7043], ["Ti", 0.2642, 0.6465, 0.5825], ["O", 0.1126, 0.1417, 0.9653], ["O", 0.1464, 0.7594, 0.5859], ["Ti", 0.0981, 0.1605, 0.9085], ["O", 0.4545, 0.7807, 0.6915], ["Ti", 0.0224, 0.8734, 0.7914], ["O", 0.8079, 0.7157, 0.4821], ["Ge", 0.0697, 0.3843, 0.848], ["Ti", 0.9556, 0.8055, 0.4941], ["Ti", 0.4481, 0.6155, 0.6796], ["O", 0.5673, 0.9992, 0.7114], ["O", 0.4293, 0.373, 0.5935], ["O", 0.4851, 0.1599, 0.8581], ["O", 0.7633, 0.1976, 0.4843], ["O", 0.7895, 0.97, 0.9418], ["Ti", 0.1943, 0.5498, 0.6623], ["O", 0.0583, 0.6465, 0.6502], ["O", 0.945, 0.5781, 0.7233], ["Ge", 0.1315, 0.2553, 0.5293], ["O", 0.6134, 0.1065, 0.6351], ["Ge", 0.1041, 0.5382, 0.5084], ["O", 0.1148, 0.8757, 0.6605], ["O", 0.5196, 0.5194, 0.8911], ["O", 0.1616, 0.507, 0.8451], ["O", 0.965, 0.0828, 0.8931], ["Ge", 0.8557, 0.9069, 0.7074], ["O", 0.3576, 0.8252, 0.9731], ["O", 0.7456, 0.5549, 0.5449], ["O", 0.4115, 0.7053, 0.5749], ["O", 0.4669, 0.8363, 0.7728], ["O", 0.0925, 0.7469, 0.8159], ["O", 0.3085, 0.6762, 0.6483], ["O", 0.3212, 0.0991, 0.7907], ["O", 0.231, 0.5899, 0.5312], ["O", 0.9082, 0.7962, 0.6662], ["Ti", 0.2892, 0.0869, 0.7364], ["O", 0.258, 0.9718, 0.5355], ["O", 0.492, 0.9405, 0.5736], ["O", 0.4215, 0.3846, 0.9741], ["O", 0.394, 0.1355, 0.5965], ["Ge", 0.1877, 0.6584, 0.8439], ["O", 0.0189, 0.1486, 0.5387], ["O", 0.2385, 0.2134, 0.4958], ["Ti", 0.7532, 0.3044, 0.9418], ["Ti", 0.8248, 0.4894, 0.7051], ["O", 0.2402, 0.2712, 0.7332], ["O", 0.7583, 0.5856, 0.6669], ["Ti", 0.9085, 0.0592, 0.5642], ["O", 0.9207, 0.4504, 0.5922], ["O", 0.3253, 0.681, 0.8225], ["Ti", 0.0163, 0.1663, 0.787], ["O", 0.0899, 0.0198, 0.7833], ["O", 0.4786, 0.3699, 0.7478], ["O", 0.729, 0.0188, 0.8553], ["Ti", 0.8763, 0.1714, 0.6997], ["Ge", 0.3174, 0.2713, 0.6053], ["O", 0.5691, 0.0254, 0.4709], ["Ti", 0.839, 0.3311, 0.6174], ["O", 0.7249, 0.0311, 0.5539]]}, "definitions": "The barrier for holes is the channel's valence edge less the insulator's, and that for electrons is the insulator's conduction edge less the channel's. By our own rule, the glass's valence edge passes over one filled level for every 20 anions, which in oxides usually puts it 0.2 to 0.7 eV under the highest, and with nitrogen can put it further. Its conduction edge passes over up to as many empty levels that are spread over fewer than ten atoms.", "run_times": ["r²SCAN and HSE06 on the channel's crystal in our DFT code (8 atoms): 85 s on 16 vCPUs (Intel Xeon).", "melt, quench and vibrations of the glass with PET-MAD, 6 runs (108 atoms): 2,069 to 2,757 s each on 4 vCPUs (AMD EPYC).", "r²SCAN relaxation of the glass in our DFT code, 6 runs (108 atoms): 284 to 808 s each on 16 vCPUs (AMD EPYC, Intel Xeon).", "levels of the glass in our DFT code, once with HSE06 and twice with dielectric-dependent PBE0, 6 runs (108 atoms): 368 to 1,168 s each on 16 vCPUs (AMD EPYC, Intel Xeon).", "melt and quench of the insulator on the channel with PET-MAD, 10 runs (238 atoms): 1,126 to 1,318 s each on 16 vCPUs (AMD EPYC).", "r²SCAN relaxation of the stack in our DFT code, 10 runs (238 atoms): 188 to 605 s each on 16 vCPUs (AMD EPYC, Intel Xeon)."]}